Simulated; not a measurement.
{"formula": "NaPuGe2Br8", "space_group": "P2/m", "property": "magnetic ground state among collinear orders", "method": {"name": "r²SCAN+rVV10", "program": "dft", "known_error": "On compounds of Ce, Yb and the actinides in our tests, it told rightly whether a magnet has a net moment or is an antiferromagnet in 29 of 41, and gave moments to 30 of 43 that have no magnetic order."}, "notes": ["The moments are spins alone, and a site's is that within a sphere whose radius is about 0.4 of its atom's shortest bond.", "The values with spin–orbit coupling rest on a further run, with no atom moved and the spins started along c. All the others leave it out. A small change in an actinide's spin doesn't show that the coupling matters little.", "A partly filled 5f shell has several states in r²SCAN, and a calculation can end in one that is up to 0.1 eV per atom above the lowest, with another gap and another ranking of the magnetic orders.", "The moments on plutonium are the spins alone, without the orbital moment, which opposes the spin and is usually as large or larger. The real moments on plutonium, and their order, may be quite different, or they may vanish. With five 5f electrons plutonium's real moment is about 1 μB at most, and with six it is zero, so a larger spin here doesn't mean a larger real moment.", "r²SCAN puts the filled 5f levels of plutonium too high and the empty ones too low, so the real gap may be much wider than r²SCAN's, as it was by 1.5 to 2 eV in our tests of three dioxides.", "With spin–orbit coupling a gap in r²SCAN+rVV10 is usually too narrow, so it needn't be nearer the real one than the gap without."], "caution": "Some of these results are doubtful; see the notes after them.", "structure": {"cell": {"a": 6.486, "b": 8.265, "c": 6.914, "beta": 90.59}, "sites": [["Na", "1a", 0, 0, 0], ["Pu", "1b", 0, 0.5, 0], ["Ge", "2l", 0.5, 0.2362, 0.5], ["Br", "2m", 0.2626, 0, 0.6443], ["Br", "2n", 0.246, 0.5, 0.6584], ["Br", "4o", 0.2579, 0.2505, 0.161]], "relaxed_in": "r²SCAN+rVV10", "starting_structure": "a calculated one from the Alexandria database"}, "values": {"magnetic_order": "ferromagnetic", "kind_of_order_is_decided_in_this_method": false, "net_moment_μB_per_formula_unit": 5.0, "magnetisation_T": 0.16, "site_moments_μB": {"Pu": 4.8}, "with_spin_orbit": {"sizes_of_spin_moments_μB": {"Pu": 4.62}, "net_spin_moment_μB_per_formula_unit": 4.85}, "without_it_on_the_same_k_points": {"sizes_of_spin_moments_μB": {"Pu": 4.8}, "net_spin_moment_μB_per_formula_unit": 5.0}, "list_of_orders": [{"order": "parallel spins", "energy_meV_per_magnetic_atom": 0}, {"order": "spins opposed in none of the Pu–Pu pairs at 6.49 Å, none at 6.91 Å and all at 8.26 Å", "energy_meV_per_magnetic_atom": 0.0}, {"order": "spins opposed in none of the Pu–Pu pairs at 6.49 Å, all at 6.91 Å and all at 8.26 Å", "energy_meV_per_magnetic_atom": 0.2}, {"order": "spins opposed in all of the Pu–Pu pairs at 6.49 Å, none at 6.91 Å and all at 8.26 Å", "energy_meV_per_magnetic_atom": 0.3}]}, "ground_state": {"method": "r²SCAN+rVV10", "program": "dft", "energy_above_hull_meV_per_atom": 46}, "notes_on_the_results": {"notes": ["By their coarse meshes of k-points, the list's energies can be several meV off.", "The lowest orders that were compared lie within 1 meV per magnetic atom of each other, so in this method the crystal would order only below about 10 K, if at all, unless other pairs of spins couple more strongly.", "The magnetic order is undecided, since the lowest states are too close to rank with confidence. One of them has opposed spins and no net moment, and the values are for another.", "No state is clearly lower than this one, of those found from eight collinear starts. The list's distances and energies, per Pu, are from rougher runs with fewer k-points, on the structure relaxed from parallel spins. With the full k-points, and relaxed only where that promised a gain, the best other state lies 0.1 meV per Pu lower. That is so slight that parallel spins are shown by convention. The list leaves out further states, from +0.3 up."]}}